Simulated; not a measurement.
{"material": "amorphous SiO₂/largely crystalline HfO₂ with an oxide layer of Nd, at 3.6×10¹⁴ cations/cm²", "family": "thinner and thicker dipole layers between amorphous silica and largely crystalline hafnia", "design": {"dopant": "Nd", "codopant": null, "share": 50, "cations": 4}, "added_cations_1e14_per_cm2": {"Nd": 3.63}, "method": "Learned potentials made this structure. NEP89 quenched the two films, and PET-MAD relaxed them, and then, with every mass set to 25 u, melted the middle of the stack at 5000 K, held it at 3200 K for 4.5 ps, cooled it to 1400 K in 9 ps and then to 100 K, and relaxed it. r²SCAN in our DFT code at 500 eV (PAW, Γ point, dipole correction) then relaxed it for up to 12 steps, towards 0.12 eV/Å. Atoms tagged 0 stayed where the potentials put them, and those tagged 2 moved as one body. The undoped stacks' and crystalline oxides' values were calculated beforehand in our DFT code, with the same PAW files. A threshold shift is the vacuum step of a blank, which is the same stack with a layer of HfO₂, less this stack's. The learned potential is poor for open 4f shells, so it melted La in place of Nd, and only the DFT relaxation tells the two apart. There Nd is trivalent, with its 4f electrons held in the core, so their levels are left out of the gap. The blank's layer has as many cations as this one. What HSE06 adds to the blank is taken from a blank with eight. No cell was tested for whether bonds still join the silica to the hafnia.", "check_against_measurements": "At this dose the method failed its check. With La, Al and Y, mean shifts from the blank were 0.165 V off, where predicting no shift gives 0.166, though the three came out in the measured order. From the stack with no layer, which wasn't the check's zero, they were 0.05 V off. The measured values were interpolated or scaled from other doses, and the other elements and quantities are unchecked at this one. No measured shift was compared for Nd.", "limits": "There is no silicon channel, gate metal or fixed charge, and the layer was put at the interface by hand. The potentials have no explicit long-range electrostatics. PET-MAD's energies favour large dipoles more than r²SCAN's do, so it probably exaggerates differences between layers. The slab's free faces can set its gap. The melt's height is fixed by an assumed volume for each oxide, which the added thickness mostly repeats.", "note": "This is one small glass. Its step scatters from glass to glass by 0.6 to 1.2 V, depending on the layer, so only the mean of many is a prediction. A state's shares are as our DFT code divides it among the atoms, and another division would give other shares.", "caution": "Some of these results are doubtful; see the notes after them.", "zero_of_the_shifts": "The blank only adds HfO₂ to HfO₂, which should shift nothing, yet its vacuum step lies 0.21 ± 0.05 V from that of the stack with no layer, for an unknown cause. So the zero of these shifts is unsure by about that much, and those from the blank were mostly more negative than the measured ones.", "threshold_shift_of_all_cells_V": {"mean": -0.3, "standard_error": 0.073, "cells": 127, "mean_from_the_stack_with_no_layer": -0.086}, "r2SCAN": {"vacuum_step_hafnia_less_silica_eV": -0.893, "slab_gap_eV": 4.422, "highest_filled_state_shares": {"Si": 0.02, "O": 0.94, "Hf": 0.03, "Nd": 0.01}, "lowest_empty_state_shares": {"Si": 0.0, "O": 0.38, "Hf": 0.62, "Nd": 0.0}, "threshold_shift_V": -0.708, "largest_force_left_eV_per_angstrom": 0.118, "dopants": {"Nd": {"effective_coordination_number": 5.65, "oxygen_bond_angstrom": 2.387, "share_of_its_oxygens_on_Si": 0.8, "share_of_its_oxygens_on_Hf": 0.4}}, "Si_O_Si_bridges": 39, "oxygens_on_one_Si": 18, "O_O_bonds": 0}, "structure_from_the_learned_potentials": {"cell_angstrom": [10.5, 10.5, 28.0], "elements": "Si Si O O Si O O Si O Si Si Si O O O O Si Si O O O O Si O O O O O Si O Si O O O O O Si O Si O Si O O O O O O O O O Si O Si Si Si Si O Si O O O O O Si Si O O O O O O Si O O O O O O Hf O O O O O Hf O O Hf O Hf O O Hf O O O Hf Hf O Hf Hf O O Hf O O O O Hf Hf O Hf Hf Hf O O O O Hf O O O O O O O Hf O Hf Hf O O Hf O O O O Hf Hf Hf O Hf O O O O Nd O Nd Nd Nd O O O", "tags": "1001111011100101110100101010010110101001110001111110100011100001001110101122122121122222211111211212222112122221212111122211111121222121212111221111111111", "positions_angstrom": [[0.574, 4.044, 13.562], [10.06, 7.42, 6.256], [2.42, 7.739, 7.395], [3.581, 8.127, 9.771], [1.076, 0.791, 18.184], [8.83, 3.637, 10.275], [6.33, 3.23, 10.049], [6.4, 3.985, 6.803], [5.679, 9.494, 10.057], [3.272, 0.891, 11.716], [9.087, 9.348, 15.614], [7.18, 6.887, 5.95], [9.618, 8.591, 7.308], [7.63, 1.672, 13.118], [2.889, 2.609, 8.319], [0.697, 9.553, 10.05], [10.344, 4.069, 10.626], [7.476, 4.277, 9.631], [6.654, 5.325, 5.86], [10.271, 5.687, 10.896], [2.307, 5.9, 5.599], [6.117, 7.909, 5.219], [5.026, 3.41, 10.939], [0.992, 3.598, 6.793], [4.007, 4.251, 10.004], [8.722, 7.001, 5.39], [10.058, 7.991, 11.899], [6.251, 1.048, 8.367], [8.091, 9.01, 7.673], [4.747, 4.24, 15.062], [3.432, 8.661, 8.245], [6.558, 1.191, 15.491], [1.308, 9.762, 12.758], [0.709, 1.144, 8.24], [4.539, 1.871, 11.278], [4.889, 4.062, 7.372], [9.859, 6.406, 12.318], [2.571, 5.163, 8.073], [4.986, 8.916, 5.844], [3.857, 9.878, 11.815], [1.587, 0.172, 9.256], [0.156, 5.644, 13.508], [0.806, 8.001, 5.352], [0.138, 6.085, 7.017], [6.625, 2.439, 6.222], [7.318, 9.489, 12.469], [7.343, 0.988, 10.764], [8.283, 6.325, 12.661], [9.565, 0.152, 11.801], [7.146, 5.743, 10.137], [4.539, 8.704, 10.964], [2.778, 10.134, 8.238], [0.216, 9.503, 11.651], [1.266, 2.675, 8.128], [3.678, 4.028, 8.439], [6.469, 0.862, 6.742], [5.261, 7.558, 11.814], [7.982, 0.401, 12.165], [3.107, 2.677, 16.799], [7.447, 4.266, 8.002], [7.717, 10.283, 6.686], [4.834, 8.659, 7.451], [3.55, 8.438, 5.158], [6.717, 0.146, 9.605], [1.484, 5.181, 6.847], [7.299, 7.582, 7.436], [10.279, 1.121, 19.117], [7.951, 9.586, 9.158], [7.973, 8.207, 15.4], [5.354, 0.035, 5.817], [2.203, 1.03, 10.508], [2.321, 7.546, 5.78], [5.807, 9.523, 17.203], [0.143, 8.785, 15.695], [3.653, 4.35, 22.791], [6.098, 7.844, 22.839], [7.785, 0.736, 19.195], [6.418, 6.092, 21.027], [7.535, 0.845, 21.307], [5.829, 6.473, 15.787], [3.697, 6.089, 20.831], [2.431, 1.062, 19.045], [2.511, 7.868, 19.11], [8.952, 9.592, 20.83], [7.536, 4.344, 21.313], [8.906, 7.845, 22.788], [3.652, 0.845, 22.782], [2.287, 7.842, 21.308], [6.094, 0.84, 22.832], [3.031, 4.43, 15.994], [5.038, 7.478, 18.419], [1.989, 4.055, 14.337], [9.3, 9.51, 18.838], [9.269, 0.213, 14.74], [8.9, 0.847, 22.783], [2.947, 9.305, 16.89], [1.39, 8.05, 17.159], [10.2, 6.092, 22.416], [10.252, 4.394, 18.398], [2.287, 4.344, 21.313], [4.952, 9.59, 22.41], [6.417, 2.595, 21.024], [1.172, 9.593, 21.029], [8.388, 2.148, 14.964], [0.511, 3.501, 12.008], [6.097, 4.34, 22.842], [0.863, 1.36, 16.728], [8.946, 2.598, 20.83], [4.949, 6.091, 22.418], [2.284, 0.844, 21.311], [3.696, 2.6, 20.832], [9.063, 5.935, 18.744], [7.538, 7.842, 21.312], [3.961, 2.654, 18.589], [1.168, 6.092, 21.022], [0.752, 9.688, 18.232], [5.836, 2.799, 17.671], [7.834, 7.94, 19.044], [9.158, 2.801, 18.75], [8.904, 4.35, 22.788], [3.7, 9.59, 20.826], [1.167, 2.593, 21.021], [4.899, 0.773, 18.703], [7.759, 5.872, 17.238], [4.547, 4.82, 17.591], [8.33, 2.366, 17.003], [6.352, 4.505, 16.597], [10.22, 7.527, 18.253], [10.199, 9.592, 22.418], [3.532, 6.109, 18.73], [0.848, 7.84, 22.838], [0.843, 0.844, 22.84], [4.949, 2.593, 22.417], [7.251, 3.887, 14.877], [0.847, 4.34, 22.839], [7.781, 4.27, 19.263], [3.656, 7.843, 22.781], [4.137, 9.371, 18.471], [10.198, 2.593, 22.415], [6.754, 7.741, 17.024], [8.514, 9.946, 17.069], [6.629, 0.9, 17.507], [6.423, 9.591, 21.019], [8.946, 6.095, 20.83], [10.166, 2.955, 14.363], [5.298, 4.082, 12.37], [5.249, 2.209, 13.913], [0.704, 3.553, 9.378], [6.132, 5.952, 13.53], [1.22, 0.632, 14.61], [7.549, 7.784, 10.882], [2.715, 4.284, 19.246], [2.337, 6.197, 16.938], [3.016, 1.406, 13.223]]}, "structure_after_r2SCAN": {"cell_angstrom": [10.5, 10.5, 28.0], "elements": "Si Si O O Si O O Si O Si Si Si O O O O Si Si O O O O Si O O O O O Si O Si O O O O O Si O Si O Si O O O O O O O O O Si O Si Si Si Si O Si O O O O O Si Si O O O O O O Si O O O O O O Hf O O O O O Hf O O Hf O Hf O O Hf O O O Hf Hf O Hf Hf O O Hf O O O O Hf Hf O Hf Hf Hf O O O O Hf O O O O O O O Hf O Hf Hf O O Hf O O O O Hf Hf Hf O Hf O O O O Nd O Nd Nd Nd O O O", "tags": "1001111011100101110100101010010110101001110001111110100011100001001110101122122121122222211111211212222112122221212111122211111121222121212111221111111111", "positions_angstrom": [[0.584, 4.126, 13.546], [10.06, 7.42, 6.256], [2.42, 7.739, 7.395], [3.592, 8.139, 9.775], [1.11, 0.895, 18.132], [8.838, 3.695, 10.284], [6.349, 3.276, 10.075], [6.4, 3.985, 6.803], [5.699, 9.503, 10.077], [3.284, 0.883, 11.733], [9.093, 9.53, 15.643], [7.18, 6.887, 5.95], [9.618, 8.591, 7.308], [7.546, 1.76, 13.089], [2.889, 2.609, 8.319], [0.668, 9.59, 10.046], [10.358, 4.116, 10.616], [7.485, 4.335, 9.632], [6.654, 5.325, 5.86], [10.28, 5.736, 10.875], [2.307, 5.9, 5.599], [6.117, 7.909, 5.219], [5.029, 3.417, 10.938], [0.992, 3.598, 6.793], [3.997, 4.237, 10.005], [8.722, 7.001, 5.39], [9.956, 8.05, 11.84], [6.251, 1.048, 8.367], [8.091, 9.01, 7.673], [4.781, 4.248, 15.046], [3.432, 8.661, 8.245], [6.499, 1.404, 15.504], [1.308, 9.727, 12.733], [0.709, 1.144, 8.24], [4.562, 1.875, 11.316], [4.889, 4.062, 7.372], [9.804, 6.455, 12.272], [2.571, 5.163, 8.073], [4.986, 8.916, 5.844], [3.876, 9.876, 11.833], [1.59, 0.181, 9.259], [0.075, 5.696, 13.482], [0.806, 8.001, 5.352], [0.138, 6.085, 7.017], [6.625, 2.439, 6.222], [7.32, 9.567, 12.479], [7.396, 1.017, 10.726], [8.225, 6.384, 12.609], [9.586, 0.244, 11.857], [7.167, 5.816, 10.085], [4.55, 8.705, 10.973], [2.778, 10.134, 8.238], [0.186, 9.541, 11.645], [1.266, 2.675, 8.128], [3.678, 4.028, 8.439], [6.469, 0.862, 6.742], [5.301, 7.56, 11.809], [7.978, 0.475, 12.171], [3.057, 2.888, 16.85], [7.447, 4.266, 8.002], [7.717, 10.283, 6.686], [4.834, 8.659, 7.451], [3.55, 8.438, 5.158], [6.735, 0.152, 9.608], [1.484, 5.181, 6.847], [7.299, 7.582, 7.436], [10.304, 1.326, 19.002], [7.953, 9.56, 9.17], [8.008, 8.36, 15.494], [5.354, 0.035, 5.817], [2.232, 1.028, 10.51], [2.321, 7.546, 5.78], [5.846, 9.648, 17.21], [0.166, 9.016, 15.693], [3.688, 4.497, 22.796], [6.133, 7.992, 22.844], [7.801, 0.911, 19.191], [6.452, 6.24, 21.032], [7.569, 0.992, 21.311], [5.824, 6.555, 15.704], [3.732, 6.236, 20.835], [2.431, 1.198, 19.044], [2.525, 7.997, 19.12], [8.986, 9.739, 20.835], [7.57, 4.491, 21.318], [8.94, 7.992, 22.792], [3.686, 0.992, 22.787], [2.321, 7.989, 21.313], [6.128, 0.987, 22.836], [3.069, 4.592, 15.986], [5.057, 7.601, 18.419], [1.989, 4.198, 14.332], [9.288, 9.666, 18.827], [9.192, 0.355, 14.692], [8.934, 0.994, 22.788], [2.984, 9.421, 16.928], [1.401, 8.203, 17.164], [10.234, 6.239, 22.42], [10.227, 4.55, 18.389], [2.321, 4.491, 21.318], [4.986, 9.738, 22.415], [6.451, 2.742, 21.029], [1.206, 9.74, 21.033], [8.33, 2.31, 14.922], [0.556, 3.568, 11.995], [6.132, 4.487, 22.847], [1.005, 1.323, 16.619], [8.98, 2.745, 20.835], [4.983, 6.238, 22.423], [2.318, 0.992, 21.316], [3.731, 2.748, 20.837], [9.044, 6.099, 18.736], [7.573, 7.989, 21.317], [3.937, 2.769, 18.611], [1.202, 6.239, 21.026], [0.764, 9.8, 18.299], [5.813, 2.939, 17.732], [7.85, 8.083, 19.04], [9.13, 2.966, 18.738], [8.938, 4.497, 22.793], [3.734, 9.737, 20.831], [1.201, 2.74, 21.026], [4.903, 0.893, 18.698], [7.702, 5.976, 17.255], [4.576, 5.014, 17.528], [8.279, 2.62, 16.955], [6.369, 4.56, 16.576], [10.211, 7.658, 18.203], [10.233, 9.739, 22.422], [3.541, 6.246, 18.715], [0.883, 7.988, 22.843], [0.877, 0.992, 22.845], [4.983, 2.74, 22.422], [7.29, 4.073, 14.78], [0.881, 4.488, 22.843], [7.779, 4.427, 19.279], [3.69, 7.99, 22.786], [4.166, 9.489, 18.485], [10.232, 2.74, 22.42], [6.695, 7.805, 16.989], [8.571, 10.219, 17.067], [6.614, 1.037, 17.512], [6.457, 9.738, 21.024], [8.98, 6.242, 20.835], [10.189, 2.994, 14.32], [5.261, 4.108, 12.367], [5.185, 2.273, 13.867], [0.706, 3.564, 9.374], [6.152, 5.905, 13.519], [1.047, 0.741, 14.463], [7.502, 7.856, 10.919], [2.756, 4.43, 19.254], [2.344, 6.35, 16.928], [3.004, 1.411, 13.238]]}, "notes_on_the_results": {"known_limit": "Where our DFT code holds a lanthanide's 4f shell in the core, it uses pslibrary's PAW files with an added f projector. That projector was set by agreement with VASP, so a repeat in VASP isn't wholly independent. "}, "run_times": ["melt and quench of 2 cells with the learned potential PET-MAD, 64 runs (154 atoms): 2,499 to 5,071 s each on 4 vCPUs (AMD EPYC, Intel Xeon).", "r²SCAN relaxation in our DFT code, 127 runs (154 atoms): 107 to 627 s each on 16 vCPUs (AMD EPYC, Intel Xeon).", "HSE06 single point in our DFT code, 4 runs (154 atoms): 523 to 857 s each on 16 vCPUs (AMD EPYC, Intel Xeon)."]}